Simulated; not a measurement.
{"formula": "FeIr5In4", "space_group": "P4/mmm", "property": "Mössbauer parameters", "of": {"nucleus": "193Ir"}, "method": {"name": "r²SCAN", "program": "dft", "known_error": "These runs use the DFT code's usual PAW data, as the ground state did."}, "notes": ["The hyperfine field rests on the calculated magnetic order, leaves out its orbital and dipolar parts, which can be as large, and isn't given as a value. It has hardly been tested at this nucleus, and may be several times off.", "Spin–orbit coupling is left out, which can move the gradients at and beside Ir and In. In our tests it moved some heavy elements' by next to nothing, and Bi's in Bi₂Se₃ by over half.", "The gradients are those of the magnetic state, whose order, uneven filling of the orbitals or slight distortion can give a site a gradient or an asymmetry that the structure's symmetry forbids.", "The remaining notes are on the crystal's structure and ground state.", "r²SCAN puts the magnetic metals Cr, Fe and Co too low in energy beside many of their compounds, so one that has been made can seem unstable, most of all where that element is among its competing phases.", "r²SCAN can give a metal moments that are too large, or that the real one lacks, and can choose the wrong order."], "caution": "Some of these results are doubtful; see the notes after them.", "structure": {"cell": {"a": 3.051, "c": 17.336}, "sites": [["Fe", "1a", 0, 0, 0], ["Ir", "1d", 0.5, 0.5, 0.5], ["Ir", "2h", 0.5, 0.5, 0.0839], ["Ir", "2h", 0.5, 0.5, 0.2928], ["In", "2g", 0, 0, 0.1901], ["In", "2g", 0, 0, 0.3966]], "relaxed_in": "r²SCAN", "starting_structure": "a guess, made by putting other elements into a known structure and scaling its cell"}, "values": {"sites": {"Ir1": {"isomer_shift_mm_per_s": -1.35, "quadrupole_splitting_mm_per_s": 2.15, "Vzz_1e21_V_per_m2": 14.0, "asymmetry": 0, "Vzz_axis": "along c", "contact_hyperfine_field_T": null}, "Ir2": {"isomer_shift_mm_per_s": -0.77, "quadrupole_splitting_mm_per_s": 0.22, "contact_hyperfine_field_T": null}, "Ir3": {"isomer_shift_mm_per_s": -1.37, "quadrupole_splitting_mm_per_s": 2.09, "Vzz_1e21_V_per_m2": 13.5, "asymmetry": 0, "Vzz_axis": "along c", "contact_hyperfine_field_T": null}}, "mean_isomer_shift_mm_per_s": -1.13}, "ground_state": {"method": "r²SCAN", "program": "dft", "energy_above_hull_meV_per_atom": 72, "magnetic_order": "antiferromagnetic", "kind_of_order_is_decided_in_this_method": false}, "notes_on_the_results": {"notes": ["The parameters are for atoms at rest. Velocities are for the γ ray of 73 keV. The splitting has the sign of eQVzz, for the ground level's tabulated quadrupole moment Q of +751 mb (Stone, IAEA, INDC(NDS)-0833, 2021). A site's number counts its element's sites in the structure's order.", "At Ir1 the calculation gives a contact hyperfine field of zero.", "At Ir2, a coarser mesh of k-points changes the quadrupole splitting by 0.07 mm/s.", "So its gradient, in 10²¹ V/m², isn't given as a value: Vzz = +1.40 along c (towards a neighbouring Ir) and η = 0.", "At Ir2 the calculation gives a contact hyperfine field of size 102.0 T.", "At Ir3 the calculation gives a contact hyperfine field of size 15.2 T.", "By Löwdin's projections in the DFT code, Ir1's d orbitals hold 8.26 electrons, and dxy + dx²−y² − (dxz + dyz)/2 − dz² is −0.08, with z along the axis of Vzz; Ir2's d orbitals hold 8.20 electrons, and dxy + dx²−y² − (dxz + dyz)/2 − dz² is −0.08, with z along the axis of Vzz; Ir3's d orbitals hold 8.26 electrons, and dxy + dx²−y² − (dxz + dyz)/2 − dz² is −0.08, with z along the axis of Vzz. These counts move charge from anions to cations, so they compare only between sites with like neighbours, and to about 0.03 electron. A positive imbalance makes Vzz more positive, but uneven p orbitals, which aren't counted, often outweigh it.", "The isomer shift is against Ir metal, from the density at the nucleus by a straight line that is fitted to the measured shifts of 7 sites. So few sites make the known error itself unsure, and five of them are complex ions, which we calculated in salts of our own choice.", "The remaining notes are on the crystal's structure and ground state.", "The magnetic order is undecided, since the lowest states are too close to rank with confidence."]}, "run_times": {"this_property": ["r²SCAN single point with electric field gradients (20 atoms, 578 k-points, spin-polarised): 1.8 min on 16 vCPUs (Intel Xeon).", "r²SCAN single point with electric field gradients on a coarser k-mesh as a check (20 atoms, 256 k-points, spin-polarised): 96 s on 4 vCPUs (Intel Xeon).", "r²SCAN single point (20 atoms, 256 k-points, spin-polarised): 40 s on 16 vCPUs (AMD EPYC).", "Together these used 46 vCPU-minutes."]}}